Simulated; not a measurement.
{"formula": "Mg2CoRh5B2", "space_group": "P4/mbm", "property": "dilute substitutional solute", "of": {"solute": "Mn"}, "method": {"name": "r²SCAN supercell, relaxed in a fixed cell and corrected for its strain", "program": "dft", "known_error": "In pure non-magnetic metals, plain r²SCAN missed 22 measured heats of solution by 0.13 eV on average and up to 0.5, 32 changes of volume by 0.6 Å³ and up to 3.8, with transition metals' the worst, and 18 bindings with a vacancy by 0.07 eV and up to 0.2, and all three heats at saturation were 0.3 to 0.7 eV too high; no compound was checked; no magnet was checked in this functional."}, "notes": ["An element's sites are numbered in the order in which the structure lists them.", "The remaining notes are on the crystal's structure and ground state.", "r²SCAN can give a metal moments that are too large, or that the real one lacks, and can choose the wrong order."], "values": {"replaces": "Co", "heat_of_solution_from_its_element_eV": -1.33, "chemical_potential_of_the_replaced_atom_for_that_heat_from_its_element_eV": -0.5, "replaces_at_saturation": "Mg", "heat_of_solution_at_saturation_eV": -0.16, "change_of_volume_Å3_per_solute_atom": 2.5, "solute_moment_μB": 3.9}, "structure": {"cell": {"a": 9.312, "c": 2.901}, "sites": [["Mg", "4g", 0.1761, 0.6761, 0], ["Co", "2a", 0, 0, 0], ["Rh", "2c", 0, 0.5, 0.5], ["Rh", "8j", 0.0712, 0.2151, 0.5], ["B", "4g", 0.3734, 0.8734, 0]], "relaxed_in": "r²SCAN", "starting_structure": "a calculated one from the Materials Cloud three-dimensional crystals database, as copied in the data set Massive Atomic Diversity"}, "ground_state": {"method": "r²SCAN", "program": "dft", "energy_above_hull_meV_per_atom": 0, "magnetic_order": "ferromagnetic"}, "notes_on_the_results": {"notes": ["One atom of Mn took the place of one of Co or Mg or Rh or B in a ferromagnetic supercell of 80 atoms that repeats every 11.0 Å, and the atoms were relaxed in the fixed cell. Each of five unlike sites was calculated.", "Its heat of solution on Co is −1.33 eV, counted from antiferromagnetic δ-Mn (space group Im-3m, lower in r²SCAN than its usual form), so dissolving it gives off heat. That is for the growth of the host that favours the solute most, with a chemical potential, counted from the element at 0 K, of −0.50 eV for Co, in equilibrium with elemental Rh, solid Mg₂Rh₅B₃ (structure by analogy) and solid Mg₃Rh₅B₂ from the Materials Project. The heat would be −1.15 eV on Mg, −0.13 eV on Rh2, 0.26 eV on Rh1 and 1.30 eV on B, in the growth that favours each. So those differences needn't be site preferences. The Mn prefers the site of Co to that of Mg by 0.41 eV where the host is grown poorest in Co, the site of Mg to that of Co by 0.26 eV where it is poorest in Mg, the site of Co to that of Mg by 0.38 eV where it is poorest in Rh, and the site of Co to that of Mg by 0.40 eV where it is poorest in B. At saturation the heat on Mg is −0.16 eV, with chemical potentials, counted from the elements at 0 K, of −0.96 eV for Mn and −1.55 eV for Mg, in equilibrium with elemental Co, solid Co₇Rh₆ from our own calculations, solid Rh₄B₃ from OQMD and solid Mn₃Rh₅B₂ (structure by analogy). That heat depends on how stable solid Co₇Rh₆, solid Rh₄B₃ and solid Mn₃Rh₅B₂ really are, for which only a predicted structure was used. With little or no cost even then, it may dissolve far beyond the dilute limit, or form a compound that isn't listed.", "With the Mn on Co, relaxing moves the nearest atoms: 8 Rh by 0.03 Å outwards; 2 Co by under 0.01 Å. The Mn stays on the site, and as nearest neighbours has 8 Rh at 2.59 Å and 2 Co at 2.90 Å. By the cell's stress and the host's bulk modulus, each atom of Mn would swell the crystal by 2.5 Å³, or 20% of a mean atom's volume. The Mn has a moment of 3.86 μB, along the host's. It changes the crystal's net moment by +0.85 μB.", "On Mg the Mn would change the volume by −0.8 Å³, has a moment of 4.08 μB along the host's, and has 3 B at 2.57 to 2.86 Å, 10 Rh at 2.73 to 2.89 Å and 2 Mg at 2.89 Å. On Rh2 it would change the volume by +0.8 Å³, has a moment of 3.45 μB along the host's, and has 2 B at 2.26 Å, 2 Co at 2.50 Å and 1 Rh at 2.71 Å. On Rh1 it would change the volume by +0.9 Å³, has a moment of 3.11 μB along the host's, and has 4 B at 2.26 Å and 4 Rh at 2.64 Å. On B it would change the volume by +13.4 Å³, has a moment of 3.32 μB against the host's, and has 6 Rh at 2.34 to 2.39 Å and 1 Mg at 2.64 Å.", "No site between the atoms was calculated. Each cell was relaxed again after the Mn had been pushed 0.3 Å off its place, so that no symmetry could hold it. That gained no more than 0.02 eV. A lower form may still have been missed. Zero-point motion and the entropy of vibrations are left out."]}, "run_times": {"this_property": ["Choice of a supercell: 3 s on 16 vCPUs (AMD EPYC).", "r²SCAN single point, 19 runs (spin-polarised): from 53 s (20 atoms, 768 k-points) to 24 min (80 atoms, 192 k-points) on 16 vCPUs (Intel Xeon), summing to 2.0 h.", "r²SCAN relaxation in a fixed cell, 15 runs (80 atoms, 3×3×3 k-mesh, spin-polarised): from 98 s (4 steps) to 9.6 min (5 steps) on 16 vCPUs (Intel Xeon), summing to 81 min.", "Together these used 54 vCPU-hours.", "Its runs, timed or not, include those on the perfect crystal, but not any shared ones behind its elements' energies and its competing phases."]}}